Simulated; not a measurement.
{"formula": "Ba2CeAcSe4", "space_group": "P2/m", "property": "plasma frequency and Fermi velocity", "method": {"name": "r²SCAN+rVV10", "program": "The DFT code and BoltzTraP2 26.3.1", "known_error": "In our tests on 28 metals, its plasma frequencies missed the measured ones by 13% in the median and were mostly too high, most of all in the magnets Fe and FeSn, at 1.7 and 2.6 times the measured."}, "notes": ["BoltzTraP2 interpolated the bands from 6479 irreducible k-points. The sums over the Fermi surface are at 300 K, without spin–orbit coupling. The plasma frequency is Drude's, unscreened. All electrons are taken to have one mean free path λ, which isn't calculated. Correlations that make electrons heavier are left out.", "These are the figures of the magnetic order that is given, and can change much with that order.", "Where Ce's 4f states lie at the Fermi level, their correlation can make the real velocity and plasma frequency far lower.", "The remaining notes are on the crystal's structure and ground state.", "r²SCAN leaves the 4f electron of trivalent Ce at the Fermi level, which can make an insulator a metal. A partly filled 4f shell has several states in r²SCAN, and a calculation can end in one that is up to 0.1 eV per atom above the lowest.", "r²SCAN+rVV10 can give a metal moments that are too large, or that the real one lacks, and can choose the wrong order."], "caution": "The crystal's structure or ground state is in some doubt; see the notes after the results.", "values": {"plasma_frequency_eV": 2.96, "rms_fermi_velocity_1e5_m_per_s": 4.29, "resistivity_times_mean_free_path_1e-16_ohm_m2": 26.2, "lowest_plasma_frequency_eV": 2.8, "highest_plasma_frequency_eV": 3.11, "resistivity_times_mean_free_path_along_best_axis_1e-16_ohm_m2": 24.6, "resistivity_times_mean_free_path_along_worst_axis_1e-16_ohm_m2": 28.4}, "structure": {"cell": {"a": 7.738, "b": 4.469, "c": 7.872, "beta": 109.14}, "sites": [["Ba", "1a", 0, 0, 0], ["Ba", "1e", 0.5, 0.5, 0], ["Ce", "1f", 0, 0.5, 0.5], ["Ac", "1g", 0.5, 0, 0.5], ["Se", "2m", 0.2367, 0, 0.729], ["Se", "2n", 0.2495, 0.5, 0.2672]], "relaxed_in": "r²SCAN+rVV10", "starting_structure": "a calculated one from the Alexandria database"}, "ground_state": {"method": "r²SCAN+rVV10", "program": "dft", "energy_above_hull_meV_per_atom": 20, "magnetic_order": "antiferromagnetic", "kind_of_order_is_decided_in_this_method": false}, "notes_on_the_results": {"notes": ["The plasma frequency is 3.11 eV normal to the ab plane, 2.97 along a and 2.80 along b, with a root mean square of 2.96. On their own k-mesh, these sums have 0.59 states per eV and atom at the Fermi level.", "The resistivity times λ is 24.6 × 10⁻¹⁶ Ω m² at 11° from [101], 25.8 at 12° from [10−1] and 28.4 along b, with a harmonic mean of 26.2.", "The remaining notes are on the crystal's structure and ground state.", "The magnetic order is undecided, since the lowest states are too close to rank with confidence."]}, "run_times": {"this_property": ["r²SCAN+rVV10 single point with band energies, 25 runs (16 atoms, 192 k-points, spin-polarised): from 7.5 min (bands at 320 k-points) to 40 min (bands at 50 k-points) on 16 vCPUs, summing to 8.3 h.", "BoltzTraP2, band interpolation and Boltzmann transport, 5 runs (16 atoms, 16 bands): from 2 s (50 irreducible k-points) to 34 s (2,352 irreducible k-points) on 4 vCPUs (AMD EPYC), summing to 49 s.", "BoltzTraP2, band interpolation and Boltzmann transport (16 atoms, 16 bands, 6,479 irreducible k-points): 99 s on 32 vCPUs (AMD EPYC).", "Together these used 133 vCPU-hours."]}}